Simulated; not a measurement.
{"formula": "La2RuCu3Ga4", "space_group": "P-4m2", "property": "optical response and colour of a metal", "method": {"name": "r²SCAN", "program": "dft", "known_error": "In our tests on 21 metals, its reflectance near 633 nm missed the measured one by 4 percentage points in the median, but by 19 to 28 in copper, TiN and AuAl₂, and in an earlier test by 38 in VN."}, "notes": ["The spectrum is that of independent particles, without local fields or spin–orbit coupling. The free electrons' damping isn't calculated, but taken as 0.1 eV. The transitions between bands are smeared by 0.1 eV, and their lifetimes, which would smooth peaks and dips, are left out.", "A reflectance is a flat surface's at normal incidence, and the colour is that of its mirror reflection in daylight. They and ε are means over polarisations. The film is free-standing and has that mean ε, and the sunlight is AM1.5G. The sphere is far smaller than the wavelength, and a value for a range is a mean over photon energy.", "r²SCAN puts the filled d bands of Cu too high, so any transitions from them begin too low, in a true metal by some tenths of an eV. r²SCAN misplaces the f levels of La, so the transitions from or to them are unreliable.", "The lowest plasmon is taken as the first energy at which ε₁ rises through zero with an ε₂ under 2, or under 5 if that zero is sharp. The strongest peak of energy loss can lie far higher. Over 8 eV ε₁ often grazes zero, so the plasmon can be many eV wide, and another zero could have counted. Its energy hasn't been tested against measurement."], "values": {"unscreened_plasma_energy_of_free_electrons_eV": 3.79, "least_unscreened_plasma_energy_over_polarisations_eV": 2.54, "polarisation_of_plasmon_and_onset": "across c", "lowest_plasmon_eV": 13.5, "interband_onset_eV": null, "reflectance_percent": {"450 nm": 53, "550 nm": 57, "633 nm": 61, "650 nm": 62}, "permittivity_at_633_nm": {"ε1": -7.8, "ε2": 17}, "interband_ε2": {"0.5 eV": 109, "0.75 eV": 54, "1 eV": 41, "1.25 eV": 30, "1.5 eV": 26, "2 eV": 16, "3 eV": 8.5, "5 eV": 7.2}, "plasmonic_quality_−ε1/ε2_at_633_nm": 0.46, "colour_CIELAB": {"L*": 80, "a*": -1, "b*": 4, "C*": 4}, "sunlight_absorbed_by_an_opaque_piece_percent": 37, "daylight_through_a_10_nm_film_percent": 28, "width_of_hyperbolic_range_eV": 0.0, "absorption_of_a_small_sphere_in_water_um2_per_um3": {"400 to 700 nm": 21, "700 to 1350 nm": 4.9}, "mean_interband_ε2_from_800_to_2500_nm": 45}, "structure": {"cell": {"a": 4.22, "c": 10.294}, "sites": [["La", "2g", 0, 0.5, 0.2503], ["Ru", "1a", 0, 0, 0], ["Cu", "1b", 0.5, 0.5, 0], ["Cu", "2g", 0, 0.5, 0.6296], ["Ga", "1c", 0.5, 0.5, 0.5], ["Ga", "1d", 0, 0, 0.5], ["Ga", "2g", 0, 0.5, 0.8732]], "relaxed_in": "r²SCAN", "starting_structure": "a calculated one from the Alexandria database"}, "ground_state": {"method": "r²SCAN", "program": "dft", "energy_above_hull_meV_per_atom": 27, "magnetic_order": "none"}, "notes_on_the_results": {"notes": ["The free electrons' plasma energy is 3.79 eV (4.3 across c and 2.5 along c). The plasmon is given for light polarised across c, where the crystal conducts best. That polarisation's ε₁ first rises through zero at 3.35 eV, but with an ε₂ of 7.5 that is too damped to count as a plasmon. The lowest zero that is sharp, or has little loss, is the plasmon at 13.50 eV.", "Up to 8 eV, the mean ε₂ of the transitions between bands has a local peak of 11 at 3.6 eV. For light polarised across c, the ε₂ of the transitions between bands is already over 1 at 0.3 eV, the lowest energy that is looked at, so no onset is given. A clear window, in which it stays under 1 just above the plasmon, is looked for only where the plasmon lies under 5 eV.", "At 633 nm, by axis, ε is −9.7 + 19i across c and −3.9 + 13i along c. Depending on the polarisation, it reflects 64% across c and 54% along c, a contrast of 11 points by the unrounded values.", "Between 0.5 and 5 eV, a small sphere of it in water absorbs with its most prominent peak at 3.16 eV, where its cross-section for each volume is 40 μm² per μm³ and ε is −2.0 + 7.3i for the polarisation that absorbs most. By 5 eV that cross-section has risen further, to 72. The sphere's plasmon needs ε₁ near −3.5 and a small ε₂.", "From 3.59 eV to 4.21 eV, ε₁ is negative for one polarisation and positive for another, and that is the widest of several such stretches. But to count as hyperbolic it has to be larger in size than ε₂ in both, and no such range is 0.05 eV wide. Within that stretch it comes nearest at 3.67 eV, where ε is −0.91 + 9.9i across c and 1.1 + 12i along c."]}, "run_times": {"this_property": ["r²SCAN single point with independent-particle optics (10 atoms, 300 k-points, 75-point k-mesh for the optics, 159 bands, k·p interpolation between the k-points): 2.0 min on 4 vCPUs (AMD EPYC)."]}}